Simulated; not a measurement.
{"material": "amorphous Ge₁₄Te₄₆Se₄₀", "nominal_atomic_percent": {"Ge": 14.0, "Se": 40.0, "Te": 46.0}, "how_its_cells_were_made": "A learned potential (a NEP) cooled 6 melts of about 100 atoms (starting temperature 1200 K) at 0.7 K/ps, under 0.3 GPa, and another, PET-MAD, annealed them. VASP, in r²SCAN+rVV10 without spin, then relaxed each glass's atoms and volume at 0 K. The melts were cooled under a load, which was chosen to bring six trial glasses near their measured densities. So fast a quench leaves more disorder than a real glass has, and the composition may really crystallise or unmix.", "cell": "Number 4 of 6. One cell's values scatter about the glass's.", "atoms_in_the_cell": {"Ge": 14, "Se": 40, "Te": 46}, "structure": {"method": "A learned potential's quench, last relaxed in r²SCAN+rVV10 by our DFT code.", "cubic_cell_side_angstrom": 14.867, "positions_angstrom": {"Ge": [[11.11, 0.14, 14.53], [13.0, 13.8, 5.26], [2.74, 12.03, 14.3], [10.97, 11.02, 5.83], [4.93, 12.73, 11.95], [6.83, 5.35, 11.51], [11.77, 4.05, 3.31], [7.79, 14.16, 10.18], [3.39, 6.51, 12.28], [14.83, 4.55, 5.39], [5.87, 7.9, 4.15], [2.88, 9.92, 3.66], [9.85, 13.57, 6.9], [14.68, 7.49, 4.44]], "Se": [[9.42, 13.32, 14.8], [13.06, 3.01, 5.02], [4.36, 12.53, 1.11], [3.12, 4.68, 10.74], [5.64, 7.37, 12.23], [4.38, 6.65, 2.8], [6.95, 2.96, 5.77], [12.35, 11.87, 4.1], [6.66, 4.98, 9.2], [5.76, 13.75, 13.86], [10.74, 6.12, 3.87], [11.31, 12.04, 8.01], [8.91, 13.9, 2.14], [2.83, 5.75, 14.47], [13.17, 6.7, 0.71], [1.52, 3.51, 6.88], [6.48, 6.38, 5.92], [8.73, 11.9, 5.6], [4.8, 9.81, 5.04], [6.6, 12.08, 10.3], [8.49, 0.21, 8.09], [10.0, 2.05, 13.65], [13.95, 13.51, 7.47], [12.23, 0.94, 1.61], [1.89, 14.08, 13.39], [2.69, 12.19, 3.01], [3.81, 10.7, 12.64], [13.76, 6.46, 6.42], [9.85, 2.65, 2.99], [0.97, 5.63, 3.53], [6.29, 1.02, 10.82], [7.12, 0.67, 5.25], [3.91, 10.68, 8.75], [11.04, 0.29, 5.56], [9.87, 13.87, 11.3], [11.48, 8.79, 5.73], [0.64, 0.43, 7.1], [14.73, 14.75, 3.93], [1.8, 8.26, 11.83], [0.88, 9.54, 5.03]], "Te": [[8.8, 8.37, 13.65], [13.07, 4.11, 1.07], [3.92, 2.99, 5.78], [9.67, 10.18, 11.12], [5.46, 0.23, 3.36], [4.51, 14.17, 8.04], [13.57, 2.03, 12.66], [8.27, 8.35, 3.44], [8.68, 5.67, 0.02], [11.71, 11.29, 14.33], [12.5, 7.91, 2.9], [5.57, 5.37, 0.05], [0.3, 11.37, 10.48], [7.32, 1.02, 1.47], [12.96, 13.67, 13.29], [14.0, 9.89, 13.51], [5.1, 3.21, 1.87], [9.31, 4.61, 9.04], [2.83, 14.02, 10.94], [8.2, 8.88, 9.01], [9.39, 5.21, 12.1], [13.47, 9.55, 9.13], [1.55, 7.57, 7.87], [5.67, 3.46, 12.85], [12.41, 4.64, 9.23], [8.21, 4.43, 3.85], [14.74, 6.61, 11.85], [8.06, 10.83, 2.3], [6.93, 9.99, 14.78], [0.77, 10.86, 0.75], [1.63, 11.46, 8.05], [4.05, 5.76, 6.57], [9.89, 7.17, 7.84], [12.87, 2.01, 8.55], [1.23, 2.37, 1.17], [4.12, 8.02, 8.65], [0.06, 1.44, 10.32], [2.83, 8.4, 1.57], [3.66, 1.33, 0.35], [5.22, 2.0, 8.54], [0.86, 3.58, 13.63], [2.75, 14.32, 5.96], [0.85, 5.3, 9.58], [14.02, 13.9, 1.61], [11.87, 8.53, 11.08], [10.55, 1.44, 11.2]]}}, "density": {"method": "The volume that VASP's r²SCAN+rVV10 gave after the learned potential's quench.", "known_error": "It was about 4% under the measured density in 32 chalcogenide glasses and films.", "g_per_cm3": 5.08}, "thermal_conductivity": {"method": "Calculated by the harmonic theory of Allen and Feldman, in r²SCAN+rVV10 without spin, by our plane-wave PAW DFT code. That relaxed the cell's atoms again at its volume, to 0.003 eV/Å, and found its force constants by perturbation theory, at 300 eV and Γ. They were interpolated to 4×4×4 wavevectors, with the long-ranged forces of the Born charges. A mode's diffusivity sums its couplings to the others by the heat flux, and we gave that sum's delta function a Gaussian's standard deviation of 0.31 meV, which is four spacings of the lower half of the modes. The modes have Bose–Einstein statistics, and the structure is frozen at every temperature. Anharmonicity, the long free paths of sound waves, any electrons' heat and a film's interfaces are left out.", "known_error": "It usually reads low, and it failed its check on changes. For about 35 chalcogenide glasses and films at room temperature, it gave a median of about 0.75 of the measured value, and 0.6 to 1.15 for eight in ten. Most bulk selenides read about 0.7, as did Ge₂Sb₂Te₅, the best-measured film, while one laboratory's films and two Te-rich glasses mostly read high. It followed the changes among bulk Ge–Ga–Se glasses, but among like tellurides it did worse than assuming none. Other temperatures are unchecked, and many such glasses soften or crystallise below 600 K.", "cautions": ["Some of these results are doubtful; see the notes after them."], "at_300_k_w_per_m_k": 0.132, "along_x_y_and_z_at_300_k_w_per_m_k": [0.143, 0.13, 0.124], "by_temperature_w_per_m_k": {"100 K": 0.124, "150 K": 0.129, "200 K": 0.131, "250 K": 0.132, "300 K": 0.132, "400 K": 0.133, "500 K": 0.133, "600 K": 0.133}, "notes_on_the_results": {"cautions": ["In this cell, some interpolated modes away from Γ are imaginary, and are left out."]}}, "dielectric_response": {"method": "Perturbation theory in r²SCAN+rVV10 by our DFT code, on one shifted k-point, with the ions' part from the harmonic modes at Γ. One soft mode can dominate that part in a cell.", "known_error": "These weren't checked against measurements, and defect levels in a quenched cell's gap can inflate them. In 99 chalcogenide cells the electronic constant was a median 6% above that of a method in VASP, and the static one 9%. In this cell, the program warned that the k-points may be too few for this response.", "electronic_dielectric_constant": 12.7, "static_dielectric_constant": 34.9, "mean_born_charges_e": {"Ge": 2.45, "Se": -1.34, "Te": 0.42}}, "run_times": ["r²SCAN+rVV10 relaxation, perturbation theory with a field and Allen–Feldman sums in our DFT code (100 atoms): 3,267 s on 16 vCPUs (AMD EPYC)."]}